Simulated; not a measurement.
{"material": "ZrO2 with Gd on 12.5% of the cation sites and compensating vacancies on 3.12% of the O sites, as a (111) film at +2% biaxial strain", "series": ["ZrO2 with 2n Gd on cation sites and n anion vacancies, in a cell of 32 formula units, as a (111) film at +2% strain: the number n changes", "Fluorite oxides with 4 Gd on cation sites and 2 anion vacancies, in a cell of 32 formula units, as a (111) film at +2% strain: the host changes", "ZrO2 with 4 X on cation sites and 2 anion vacancies, in a cell of 32 formula units, as a (111) film at +2% strain: the element X changes", "ZrO2 with 4 Gd on cation sites and 2 anion vacancies, in a cell of 32 formula units, as a (111) film: the strain changes"], "method": "Plane-wave PAW DFT in our DFT code, with static nuclei, in a neutral periodic cell of 32 formula units, Zr28Gd4O62. Structures were searched with the learned potential PET-MAD, which also proposed the steps, and relaxed on r²SCAN+rVV10's forces at the k-point (¼, ¼, ¼). Values in r²SCAN, PBEsol and LDA are each relaxed again in that functional, on its own lattice, and HSE06's are single points on the r²SCAN+rVV10 structures. Energies, gaps and charges are taken on four k-points that include Γ, after a search for lower electronic states, which also tries spin in the main method, and in the others if the gap is narrow. A gap is between the last filled and the first empty level there, a defect's included. The smooth cutoff is centred at 570 eV, or 510 eV in HSE06. The film is a bulk cell with no surfaces, whose plane is held at this strain from the same composition's stress-free polar phase (positive is tensile). It can stretch and shear out of that plane. The polar phase's long axis is a, its polar and spacer layers alternate along b, and its polar axis is c. Space groups are those of the pure oxides. The starting state was tested for a plateau by relaxing its atoms further, towards 0.001 eV/Å, and then its cell if they moved, and any fall of over 0.5 meV per formula unit was kept. The reversed states and any minimum on a route weren't tested so. The cations are in one fixed quasi-random arrangement. The 4f shell of Gd is held in the core. Coordinations are Hoppe's effective ones, with their weighted bond lengths. The dopants' and vacancies' sites aren't searched again in the reversed state, so it can differ in energy. Uniform reversal is a climbing elastic band on which the rows of anions along c are held in step, as is the ions' net shift along a and b. The atoms are otherwise free. A barrier is its top over the starting state. That top wasn't tested for a second unstable direction, so a lower way may lie beside it. The polarisation is half the charge that a reversal moves along c, by Berry phases. Those phases, and the images' and the reversed state's energies, are at (¼, ¼, ¼). The steepest slope is the field along c at which the band's own path would run downhill throughout. Nothing is relaxed in a field, so it only estimates the intrinsic coercive field. Real films switch by nuclei and moving walls, at lower fields.", "known_errors": ["The checks against measurements give mean differences, for r²SCAN+rVV10 unless another method is named. Our marks were set beforehand. A value's is in brackets, and changes between compositions or stresses have to be within 50% of their size, with 80% going the right way.", "The polarisation by the tetragonal route, against spontaneous ones inferred from Y-doped HfO2 films: 12% off on 3 values (mark 20%). This met our marks.", "That polarisation, against √3 times the remanent one of (111) HfO2 films with Ce, Y or Zr: 2.1 times as large on 5 values (mark 20%); the changes are 46% off; 2 of 2 go the right way. This missed our marks. A remanent value counts only the part of a film that is polar and switches.", "The steepest slope of a uniform reversal's energy against its polarisation, on the route where it's least, against the coercive fields along c of (111) HfO2 films with Ce, Y or Zr: 7.7 times as large on 5 values (mark 50%). This missed our marks. Films switch by nuclei and moving walls.", "Barriers have no measured values. Other dopants weren't checked, nor the effects of vacancies or strain.", "VASP's r²SCAN+rVV10 differs by 4% on 22 barriers (of 74 meV per formula unit on average).", "In undoped crystals, on 24 barriers (of 106 meV per formula unit on average), the differences from the RPA are 5% for r²SCAN+rVV10, 7% for r²SCAN, 5% for PBEsol, 9% for LDA and 12% for HSE06.", "The free path is searched twice, the second time harder, and the lower sound one is kept. ", "Our DFT code warns that the Berry phases' mesh is coarse, but 2×2×4 k-points changed 15 polarisations by 0.3% at most.", "Another quasi-random arrangement of the dopants changed 48 uniform barriers by 11% on average, and 37 meV per formula unit at most."], "doubts": ["Some of these results are doubtful; see the notes after them."], "starting_state": {"r²SCAN+rVV10": {"a_b_c_A": [5.328, 5.157, 5.196], "angles_deg": [91.4, 91.6, 91.4], "volume_per_cation_site_A3": 35.65, "by_element": {"Gd": {"coordination": 7.0, "bond_A": 2.348, "bader_charge_e": 2.22}, "Zr": {"coordination": 6.3, "bond_A": 2.142, "bader_charge_e": 2.68}, "O": {"coordination": 3.2, "bond_A": 2.158, "bader_charge_e": -1.35}}, "mean_anion_shifts_from_fluorite_A": {"tetragonal_along_a": 0.315, "polar_along_c": 0.206, "antipolar_along_c": 0.199}, "mean_stress_in_the_plane_GPa": 5.5}, "gap_eV": {"r²SCAN+rVV10": 3.97, "HSE06": 5.06}}, "uniform_reversal": {"by the tetragonal structure": {"motion": "The threefold oxygens go back through their fluorite sites, and the same layers end polar.", "no_band_to_a_reversed_state": "In r²SCAN+rVV10 the reversed state relaxed to a structure nearer to the tetragonal phase. It ended 0.27 Å rms from the pure tetragonal phase, with 2 atoms over 0.7 Å from its sites, and 11% of the way to the polar phase.", "barrier_to_the_tetragonal_phase_meV_per_formula_unit": {"r²SCAN+rVV10": 1.5, "HSE06": 2.0}, "r²SCAN+rVV10": {"tetragonal_minimum": "a distorted one, in which only 24% of the Hf and Zr that could have eight bonds keep them", "anions'_mean_travel_against_the_cations_A": 0.196, "effective_charge_of_an_anion_over_that_travel_e": -2.02, "images": {"charge_switched_uC_per_cm2": [0.0, 6.2, 11.2, 18.3, 25.5, 31.3, 34.5], "energy_meV_per_formula_unit": [0.0, 1.4, -0.2, -10.1, -25.2, -37.4, -42.1], "largest_force_left_eV_per_A": 0.07}}, "top": {"r²SCAN+rVV10": {"a_b_c_A": [5.316, 5.16, 5.187], "angles_deg": [91.5, 91.8, 91.5], "volume_per_cation_site_A3": 35.53, "by_element": {"Gd": {"coordination": 7.0, "bond_A": 2.348, "bader_charge_e": 2.22}, "Zr": {"coordination": 6.2, "bond_A": 2.138, "bader_charge_e": 2.68}, "O": {"coordination": 3.2, "bond_A": 2.155, "bader_charge_e": -1.35}}, "mean_anion_shifts_from_fluorite_A": {"tetragonal_along_a": 0.3, "polar_along_c": 0.167, "antipolar_along_c": 0.155}, "mean_stress_in_the_plane_GPa": 4.8}, "gap_eV": {"r²SCAN+rVV10": 4.08, "HSE06": 5.17}}}, "with the layers changing roles": {"motion": "The spacer layers turn polar as the polar ones turn into spacers. Halfway is the Pbcn structure, or the tetragonal one where the antipolar shift vanishes.", "no_band_to_a_reversed_state": "In r²SCAN+rVV10 the reversed state relaxed to a structure nearer to the tetragonal phase. It ended 0.27 Å rms from the pure tetragonal phase, with 2 atoms over 0.7 Å from its sites, and 11% of the way to the polar phase."}, "across the cation planes": {"motion": "The threefold oxygens go on through a plane of cations, by the Pbcm structure. That moves charge the opposite way to the other two routes.", "no_band_to_a_reversed_state": "In r²SCAN+rVV10 the reversed state relaxed to a structure nearer to the tetragonal phase. It ended 0.30 Å rms from the pure tetragonal phase, with 3 atoms over 0.7 Å from its sites, and 25% of the way to the polar phase."}}, "notes_on_the_results": {"doubts": ["The cell that is listed as the polar phase is strongly distorted, and lies 28% of the way to the tetragonal phase. The other energies count from it.", "Of two searches for the stress-free polar phase, before any neutral vacancy was added, the less distorted cell was kept, which lay 16% of the way to another phase or variant. The other, at 45%, was 22 meV per formula unit lower in r²SCAN+rVV10.", "In LDA, the polar phase relaxed to a structure nearer to the tetragonal phase. It ended 0.23 Å rms from the pure tetragonal phase, with 0 atoms over 0.7 Å from its sites, and 14% of the way to the antipolar phase."]}, "run_times": ["tighter r²SCAN+rVV10 relaxations of the phases in our DFT code, 6 runs (94 atoms): 67 to 106 s each on 8 vCPUs (AMD EPYC 9755, Intel Xeon).", "one route's r²SCAN+rVV10 relaxations and elastic bands in our DFT code, with starts and steps from PET-MAD, 3 runs (94 atoms): 385 to 1,136 s each on 4 vCPUs (AMD EPYC).", "r²SCAN+rVV10 single points in our DFT code, with a search for lower electronic states and Bader charges (94 atoms): 392 s on 16 vCPUs (AMD EPYC).", "the phases, bands and saddle relaxed again in r²SCAN, in our DFT code, with steps from PET-MAD (94 atoms): 471 s on 8 vCPUs (AMD EPYC 9755).", "tighter r²SCAN relaxations of the phases in our DFT code (94 atoms): 283 s on 8 vCPUs (AMD EPYC 9755).", "r²SCAN single points in our DFT code, with a search for lower electronic states (94 atoms): 470 s on 8 vCPUs (AMD EPYC 9755).", "the phases, bands and saddle relaxed again in PBEsol, in our DFT code, with steps from PET-MAD (94 atoms): 301 s on 8 vCPUs (AMD EPYC 9755).", "tighter PBEsol relaxations of the phases in our DFT code (94 atoms): 253 s on 8 vCPUs (AMD EPYC 9755).", "PBEsol single points in our DFT code, with a search for lower electronic states (94 atoms): 322 s on 8 vCPUs (AMD EPYC 9755).", "the phases, bands and saddle relaxed again in LDA, in our DFT code, with steps from PET-MAD (94 atoms): 452 s on 8 vCPUs (AMD EPYC 9755).", "tighter LDA relaxations of the phases in our DFT code (94 atoms): 111 s on 8 vCPUs (AMD EPYC 9755).", "LDA single points in our DFT code, with a search for lower electronic states (94 atoms): 144 s on 8 vCPUs (AMD EPYC 9755).", "HSE06 single points in our DFT code, with a search for lower electronic states (94 atoms): 45 s on one H100.", "r²SCAN+rVV10 single points in our DFT code, with a search for lower electronic states and Berry phases (94 atoms): 251 s on 8 vCPUs (AMD EPYC)."]}